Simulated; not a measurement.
{"property": "core-level binding energies and their shifts (XPS)", "surface": "bare AlN(10-10)", "species": "SiMe4 (tetramethylsilane), after a reaction on the surface. It is split into C3H9Si (bonded to the surface's Al and N) and CH3 (bonded to the surface's Al). Within the adsorbate 1 Si–C bond opened.", "structure_from": "r²SCAN+rVV10 in our DFT code relaxed it, after a search with a learned potential. That search was for the whole adsorbate and met this product on the way, so other products may lie lower, and the barrier to it wasn't calculated. In that functional it lies at -2.25 eV from the clean slab and the free adsorbate.", "series": ["Core levels of the products of the adsorption of trimethylsilyl compounds, Me3SiX, on bare AlN(10-10), changing the group X", "Core levels of the products of the adsorption of the methylchlorosilanes on bare AlN(10-10), changing the number of Cl", "Core levels of the products of the adsorption of the methylsilanes on bare AlN(10-10), changing the number of methyl groups", "Core levels of the products of the adsorption of the compounds SiX4 on bare AlN(10-10), changing the ligands"], "slab": "The slab was cut from the bulk crystal, with 4 bilayers and a bare, relaxed back. The lowest 2 are held. Here its cell has 48 Al, 48 N, Si, 4 C and 12 H in all, on 0.93 nm², which makes 1.08 of the added species per nm².", "definition": "A binding energy is the energy that takes one electron out of that atom's core shell, with the other electrons relaxed and the nuclei held, as in the main line of an X-ray photoelectron spectrum (XPS). It counts from the clean face's vacuum level, with the substrate's own lines held where they are on the clean face, as spectra are aligned in practice. A measured spectrum counts from the sample's Fermi level, and so lies several eV lower, so it's the distances between the lines here, the substrate's included, that compare with one. A shift is this line less the other, so that a positive one is a higher binding energy. Its initial-state part is the change in the depth of the shell's Kohn–Sham level without a hole, and its final-state part is the rest, which is negative where the hole is better screened. Satellites, multiplets and vibrations are left out.", "method": "Plane-wave PAW DFT in VASP 6.6.1, in r²SCAN, HSE06 and PBEsol, all on that one structure, with a cutoff of 450 eV, real-space projectors, Gaussian smearing of 0.05 eV, the Γ point, and the Coulomb kernel cut off across the vacuum. The PAW files are Al_GW, N_GW, Si_GW, C and H. Each energy is the difference of two self-consistent total energies, with and without the hole (ΔSCF). The hole is spherical and has no spin, and the rest of the core is frozen. The runs have no spin. The electron leaves the slab. Our own classical correction turns the thin slab, with a hole in every cell, into a thick solid with one hole. It treats the hole as a charge in a layered dielectric (after Komsa and Pasquarello, Phys. Rev. Lett. 110, 095505, 2013), whose permittivity is the slab's own answer to a field in r²SCAN. With a hole the bands' fillings are held, with few or no empty bands, so VASP's warnings of too few bands and of their order are expected. The energy is minimised until a step gains under 3 meV, or for at most 16 steps (twice, if those still gain over 30), in PBEsol from the ground state's orbitals, and then in each other functional from the last one's. That aims at the state which grows out of the ground state, though where the hole pulls an empty level down, electrons can drift into it. Charges are Bader's, from critic2, and count the hole's own. They're only a rough guide to a shift, since a hole makes its atom's basin swell, and the border between two atoms of one element moves easily. So a species' gain of Bader electrons overstates what the hole draws from the slab, most of all where its atom is bonded to the surface. A bond here is a distance within about 0.4 Å of the sum of two covalent radii. For H that is 0.3 Å, so a line's fragment may be named without an H that bridges to the surface.", "scale": "The calculation gives only differences, so each functional is made to match one measured line of each element, which no shift depends on: Si 2p3/2 at 107.1 eV in SiH4 gas (our estimate from the 107.3 eV that Ozaki et al., 2016 give for Si 2p, which we take for the doublet's centre); C 1s at 290.84 eV in CH4 gas (as given by Wang and Chong, 2025); Al 2p3/2 at 72.7 eV from the Fermi level in aluminium (as given by Preobrajenski et al., 2021), with HSE06 made to match r²SCAN on AlCl3 gas instead; N 1s at 405.52 eV in NH3 gas (as given by Jana and Herbert, 2023). ", "known_errors": "Our lab check was on OH, water and small molecules on oxides, half of them on TiO₂. r²SCAN missed 14 measured shifts between two lines of one element in one sample by 0.30 eV on average, or 11% of their mean size (HSE06 by 0.31 eV and PBEsol by 0.29 eV), and by 1.1 at most, and had the right sign in 14 of the 14 of 0.2 eV or more. It missed 4 distances between lines of unlike elements by 0.34 eV on average, or 0.16% (HSE06 by 0.26 eV and PBEsol by 0.53 eV), and by 0.5 at most. That met our own marks. It had no case like this one, with such a species on this sort of substrate, so these values' errors may be larger. The scale of Al is set in a metallic crystal, and carries over to other materials less well. On such scales r²SCAN's binding energies of gases were off from measurements by -0.1 to +0.1 eV for Sn, -1.2 to -0.3 eV for Ti, -1.1 to -0.3 eV for Cr, +0.3 to +0.4 eV for Fe and +0.2 to +0.9 eV for Co (at most 0.3%), and no other element was tested. A distance between such a line and another element's has that error too, and shifts between like compounds should be surer. On the molecules by which we chose the PAW files, r²SCAN's shifts differed on average from those of all-electron PySCF, whose whole core relaxes, by 0.18 eV for Si (7%; 6 molecules; 0.11 eV in the final-state part alone), 0.05 eV for C (1%; 10 molecules; 0.03 eV in the final-state part alone), 0.15 eV for Al (6%; 6 molecules; 0.09 eV in the final-state part alone) and 0.04 eV for N (1%; 8 molecules; 0.02 eV in the final-state part alone). In tests on a few insulators and semiconductors, a line moved by 0.03 eV on average and 0.16 at most with the holes twice as far apart, at the same coverage (21 holes, in PBEsol); by 0.03 eV on average and 0.10 at most with a thicker slab (9 holes, in PBEsol); by 0.01 eV on average and 0.08 at most with a finer k-mesh (15 holes, in PBEsol); by 0.03 eV on average and 0.13 at most with a cutoff of 600 eV and exact projectors (9 holes, in r²SCAN). Between our thin slabs of one compound, the distance of the substrate's own lines from each other varies by up to about 0.4 eV (0.7 in SrTiO₃). No shift of a surface species from a free molecule was checked against measurements, and such a one also has the error of the face's vacuum level. The lines are for this coverage, and include the field of the species in the other cells. In three PBEsol tests outside metals, a quarter of the coverage moved a line by 0.14 to 0.37 eV, or 14 to 27% of the species' change to the vacuum level. A line also depends on its structure: bonds 0.02 Å shorter moved one molecule's Hf 4f by 0.22 eV.", "substrate": {"about": "Its own lines are of a hole on one atom near the clean slab's middle, which is only 4 Å under its outermost atoms, moved by their initial-state shifts to the mean of that element's atoms there.", "binding_energy_eV": {"Al 2p3/2": {"r²SCAN": 77.53, "HSE06": 77.4, "PBEsol": 77.48}, "N 1s": {"r²SCAN": 401.11, "HSE06": 401.12, "PBEsol": 401.35}}, "electronic_permittivity_in_the_slab's_middle_in_r²SCAN": 4.4, "change_of_the_vacuum_level_from_the_clean_face's_in_r²SCAN_eV": -0.4}, "lines": [{"line": "Si 2p3/2", "atom": "Si1", "which_is": "Si in C3H9Si, bonded to 3 C, and to N of the surface", "atoms_like_it_with_itself": 1, "bond_lengths_ang": {"C": [1.87, 1.87, 1.94], "surface N": [1.76]}, "height_over_the_clean_face's_outermost_heavy_atom_ang": 1.8, "binding_energy_eV": {"r²SCAN": 105.85, "HSE06": 105.84, "PBEsol": 105.82}, "shifts": [{"from": "free SiMe4's Si bonded to 4 C", "eV": {"r²SCAN": 0.15, "HSE06": 0.12, "PBEsol": 0.09}, "initial-state_part_in_r²SCAN_eV": 1.43, "final-state_part_in_r²SCAN_eV": -1.28}], "in_r²SCAN": {"bader_charge_without_and_with_the_hole_e": [2.83, 2.05], "species'_gain_of_bader_electrons_with_the_hole": 0.38, "correction_for_the_hole's_images_already_included_eV": 3.73}}, {"line": "C 1s", "atom": "C2", "which_is": "C in CH3, bonded to 3 H, and to Al of the surface", "atoms_like_it_with_itself": 1, "bond_lengths_ang": {"H": [1.09, 1.1, 1.1], "surface Al": [1.99]}, "height_over_the_clean_face's_outermost_heavy_atom_ang": 2.0, "binding_energy_eV": {"r²SCAN": 287.82, "HSE06": 287.82, "PBEsol": 287.94}, "shifts": [{"from": "free SiMe4's C bonded to 3 H and Si", "eV": {"r²SCAN": -1.92, "HSE06": -1.94, "PBEsol": -1.86}, "initial-state_part_in_r²SCAN_eV": -0.46, "final-state_part_in_r²SCAN_eV": -1.46}], "in_r²SCAN": {"bader_charge_without_and_with_the_hole_e": [-0.68, -1.36], "species'_gain_of_bader_electrons_with_the_hole": 0.18, "correction_for_the_hole's_images_already_included_eV": 3.71}}, {"line": "C 1s", "atom": "C3", "which_is": "C in C3H9Si, bonded to 3 H and Si, and to Al of the surface", "atoms_like_it_with_itself": 1, "bond_lengths_ang": {"H": [1.1, 1.1, 1.1], "Si": [1.94], "surface Al": [2.32]}, "height_over_the_clean_face's_outermost_heavy_atom_ang": 2.1, "binding_energy_eV": {"r²SCAN": 289.83, "HSE06": 289.83, "PBEsol": 289.84}, "shifts": [{"from": "free SiMe4's C bonded to 3 H and Si", "eV": {"r²SCAN": 0.09, "HSE06": 0.07, "PBEsol": 0.04}, "initial-state_part_in_r²SCAN_eV": 1.63, "final-state_part_in_r²SCAN_eV": -1.54}], "in_r²SCAN": {"bader_charge_without_and_with_the_hole_e": [-0.89, -1.5], "species'_gain_of_bader_electrons_with_the_hole": 0.16, "correction_for_the_hole's_images_already_included_eV": 3.71}}, {"line": "C 1s", "atom": "C4", "which_is": "C in C3H9Si, bonded to 3 H and Si", "atoms_like_it_with_itself": 2, "bond_lengths_ang": {"H": [1.09, 1.09, 1.09], "Si": [1.87]}, "height_over_the_clean_face's_outermost_heavy_atom_ang": 2.8, "binding_energy_eV": {"r²SCAN": 289.0, "HSE06": 288.99, "PBEsol": 289.04}, "shifts": [{"from": "free SiMe4's C bonded to 3 H and Si", "eV": {"r²SCAN": -0.74, "HSE06": -0.76, "PBEsol": -0.76}, "initial-state_part_in_r²SCAN_eV": 0.49, "final-state_part_in_r²SCAN_eV": -1.23}], "in_r²SCAN": {"bader_charge_without_and_with_the_hole_e": [-0.74, -1.43], "species'_gain_of_bader_electrons_with_the_hole": 0.14, "correction_for_the_hole's_images_already_included_eV": 3.88}}, {"line": "Al 2p3/2", "atom": "Al5", "which_is": "surface Al bonded to 3 N, and to C of the species", "atoms_like_it_with_itself": 1, "bond_lengths_ang": {"N": [1.9, 1.9, 1.99], "species C": [1.99]}, "height_over_the_clean_face's_outermost_heavy_atom_ang": 0.2, "binding_energy_eV": {"r²SCAN": 77.86, "HSE06": 77.74, "PBEsol": 77.78}, "shifts": [{"from": "the substrate's own line", "eV": {"r²SCAN": 0.32, "HSE06": 0.34, "PBEsol": 0.3}, "initial-state_part_in_r²SCAN_eV": 0.18, "final-state_part_in_r²SCAN_eV": 0.14}], "in_r²SCAN": {"bader_charge_without_and_with_the_hole_e": [2.37, 2.55], "correction_for_the_hole's_images_already_included_eV": 3.46}}, {"line": "Al 2p3/2", "atom": "Al6", "which_is": "surface Al bonded to 3 N, and to C of the species", "atoms_like_it_with_itself": 1, "bond_lengths_ang": {"N": [1.76, 1.86, 1.86], "species C": [2.32]}, "height_over_the_clean_face's_outermost_heavy_atom_ang": -0.1, "binding_energy_eV": {"r²SCAN": 78.24, "HSE06": 78.15, "PBEsol": 78.13}, "shifts": [{"from": "the substrate's own line", "eV": {"r²SCAN": 0.7, "HSE06": 0.75, "PBEsol": 0.65}, "initial-state_part_in_r²SCAN_eV": 0.54, "final-state_part_in_r²SCAN_eV": 0.16}], "in_r²SCAN": {"bader_charge_without_and_with_the_hole_e": [2.38, 2.62], "correction_for_the_hole's_images_already_included_eV": 3.39}}, {"line": "N 1s", "atom": "N7", "which_is": "surface N bonded to 3 Al, and to Si of the species", "atoms_like_it_with_itself": 1, "bond_lengths_ang": {"Al": [1.93, 1.93, 1.99], "species Si": [1.76]}, "height_over_the_clean_face's_outermost_heavy_atom_ang": 0.2, "binding_energy_eV": {"r²SCAN": 401.94, "HSE06": 401.96, "PBEsol": 402.11}, "shifts": [{"from": "the substrate's own line", "eV": {"r²SCAN": 0.83, "HSE06": 0.84, "PBEsol": 0.76}, "initial-state_part_in_r²SCAN_eV": 0.66, "final-state_part_in_r²SCAN_eV": 0.17}], "in_r²SCAN": {"bader_charge_without_and_with_the_hole_e": [-2.39, -1.78], "correction_for_the_hole's_images_already_included_eV": 3.5}}], "agreement_of_the_functionals": {"shifts_whose_sign_they_agree_on": 5, "shifts_whose_sign_they_disagree_on": 0, "other_shifts_within_0.1_eV_of_zero_in_one_or_more": 2, "their_mean_span": "0.06 eV, or 9% of the shifts' mean size"}, "clean_face's_top_atoms'_binding_energies_in_r²SCAN_eV": ["N bonded to 3 Al, 0.0 Å deep: 400.17", "Al bonded to 3 N, 0.2 Å deep: 78.31", "Al bonded to 4 N, 0.8 Å deep: 77.14", "N bonded to 4 Al, 0.8 Å deep: 401.69"], "structure": {"about": "In Å, with z along the outward normal. The atoms with lines are numbered, and the rest of the species and the slab's nearest atoms follow.", "cell_ang": [[10.556, 0.0, 0.0], [-4.685, 8.773, 0.0], [0.0, 0.0, 23.0]], "atoms": ["Si1 0.00 0.00 0.00", "C2 1.58 -2.90 0.18", "C3 -0.93 1.68 0.24", "C4 -1.15 -1.11 0.97", "Al5 1.22 -2.26 -1.67", "Al6 -1.22 2.30 -1.97", "N7 0.28 -0.51 -1.67", "C 1.56 0.40 0.96", "H 2.01 1.33 0.62", "H 2.33 -0.37 0.88", "H 1.30 0.50 2.02", "H 2.66 -3.09 0.27", "H 1.29 -2.30 1.04", "H 1.12 -3.89 0.30", "H -0.91 -2.17 0.88", "H -2.18 -1.00 0.64", "H -1.09 -0.85 2.03", "H -2.01 1.78 0.03", "H -0.44 2.65 0.04", "H -0.93 1.68 1.34", "N -2.05 3.84 -1.93", "N -2.23 0.91 -2.69", "N 0.49 2.36 -2.69", "N 0.10 -3.43 -2.68", "N 2.80 -1.99 -2.68", "Al -1.37 -0.78 -2.64", "Al 1.41 0.71 -2.64", "N -2.44 -2.01 -1.85", "N 3.04 0.91 -1.85", "Al -3.70 3.65 -2.64", "Al -0.97 5.11 -2.64", "Al -2.54 1.48 -4.52", "Al 0.19 2.93 -4.52", "Al -3.96 0.85 -2.08", "Al 1.50 3.76 -2.08", "Al 3.86 -0.64 -2.06", "Al -1.61 -3.56 -2.06", "N -1.06 -1.24 -4.47", "N 1.63 0.20 -4.47", "Al -0.17 -2.92 -4.50", "Al 2.53 -1.48 -4.50", "N -4.78 2.39 -1.86", "N 0.68 5.30 -1.86", "N -3.44 3.14 -4.50"]}, "run_times": ["the ground state of a slab in VASP, in PBEsol and then r²SCAN and then HSE06, with its answer to a field (113 atoms): 624 s on 16 vCPUs (AMD EPYC).", "a core hole of a slab in VASP, in PBEsol and then r²SCAN and then HSE06, 7 runs (113 atoms): 295 to 458 s each on 16 vCPUs (AMD EPYC, Intel Xeon)."]}